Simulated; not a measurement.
{"formula": "Ca3Ga3TaSi2O14", "space_group": "P321", "property": "relaxed structure and ground state", "method": {"name": "PBE+D3", "program": "dft", "in_general": "The crystal is relaxed with density functional theory in a plane-wave PAW code, using PBE+D3, with spin. That is PBE, a GGA functional, with the D3(BJ) correction for dispersion forces. DFT starts from a learned potential's guess (PET-MAD or PET-OMat) where that lies near the starting structure, and from the starting structure too where the guess goes far. A few collinear magnetic orders are tried wherever a moment survives, and the relaxation keeps the starting symmetry unless such an order lowers it. All this is at 0 K, for perfectly ordered crystals, without zero-point energy, spin–orbit coupling or a Hubbard U."}, "structure": {"cell": {"a": 8.129, "c": 4.996}, "sites": [["Ca", "3e", 0.4236, 0, 0], ["Ga", "3f", 0.7452, 0, 0.5], ["Ta", "1a", 0, 0, 0], ["Si", "2d", "1/3", "2/3", 0.5515], ["O", "2d", "1/3", "2/3", 0.2299], ["O", "6g", 0.0829, 0.2257, 0.2358], ["O", "6g", 0.1543, 0.6774, 0.6934]], "relaxed_in": "PBE+D3", "starting_structure": "a measured one from the Crystallography Open Database", "before_relaxation": {"space_group": "P321", "cell": {"a": 8.108, "c": 4.985}, "sites": [["Ca", "3e", 0.4241, 0, 0], ["Ga", "3f", 0.7457, 0, 0.5], ["Ta", "1a", 0, 0, 0], ["Si", "2d", "1/3", "2/3", 0.5502], ["O", "2d", "1/3", "2/3", 0.2305], ["O", "6g", 0.0849, 0.225, 0.2367], ["O", "6g", 0.1572, 0.6806, 0.6871]]}}, "values": {"volume_Å3_per_atom": 12.43, "density_g_per_cm3": 4.59, "formation_energy_eV_per_atom": -2.71, "band_gap_eV": 4.05, "least_direct_gap_eV": 4.13, "magnetic_order": "none"}, "measured": ["Measured at an unlisted temperature: a = 8.108 Å and c = 4.985 Å (Zeitschrift für Kristallographie - New Crystal Structures 218, 389, 2003; COD 8100499). The relaxed volume is 0.7% larger. In the measured cell, the relaxed fractional coordinates put every atom within 0.04 Å of its measured place."], "notes_on_the_results": {"notes": ["Relaxed Ca₃Ga₃TaSi₂O₁₄: space group P321, 23 atoms in the primitive cell, 12.43 Å³ per atom, 4.59 g/cm³", "Neighbours: Ca has 8 O (4 at 2.35 to 2.36 and 4 at 2.69 to 2.88 Å). Ga has 4 O (2 at 1.85 and 2 at 1.87 Å) [GaO₄ tetrahedron, angles 102 to 128°]. Ta has 6 O at 1.99 Å [TaO₆ octahedron, angles 83 to 102°]. Si has 4 O (1 at 1.61 and 3 at 1.66 Å) [SiO₄ tetrahedron, angles 103 to 115°]. O1 has 1 Si at 1.61 Å and 3 Ca at 2.69 Å. O2 has 1 Ga at 1.85 Å, 1 Ta at 1.99 Å (Ga–O–Ta 115°) and 1 Ca at 2.35 Å. O3 has 1 Si at 1.66 Å, 1 Ga at 1.87 Å (Si–O–Ga 122°) and 2 Ca at 2.36 and 2.88 Å. The shortest Ga–Si distance is 3.09 Å, Ga–Ta 3.25 Å, Ca–Si 3.30 Å, Ca–Ta 3.44 Å, Ga–Ga 3.59 Å and Ca–Ga 3.62 Å.", "Formation energy: −2.710 eV per atom, from fcc Ca (space group Fm-3m), α-Ga (space group Cmce), bcc Ta (space group Im-3m), Si (space group Fd-3m) and O₂ molecules.", "Magnetism: no moments survive from a start with parallel spins.", "Band gap (PBE+D3): 4.05 eV, indirect, from a point near k = (0, 0, 0.33) to Γ. The least direct gap is 4.13 eV, at Γ. Here k is in the reciprocal axes of the conventional cell."]}, "run_times": {"this_calculation": ["The learned potential PET-MAD, first guess at the structure, which DFT may not use (23 atoms): 10 s on 4 vCPUs (AMD EPYC).", "PBE+D3 single point, 2 runs (23 atoms): 17 s (36 k-points, spin-polarised) and 24 s (180 k-points) on 4 vCPUs.", "PBE+D3 relaxation (23 atoms, 36 k-points, 7 steps): 86 s on 4 vCPUs (Intel Xeon).", "PBE+D3 single point with band energies, 2 runs (23 atoms, 36 k-points): 25 s (bands at 16 k-points) and 59 s (bands at 55 k-points) on 4 vCPUs.", "s-dftd3, D3 dispersion energies at several volumes (23 atoms): 1 s on 4 vCPUs (AMD EPYC).", "Together these used 15 vCPU-minutes."]}}